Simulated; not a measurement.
{"formula": "CuInS2", "space_group": "I-42d", "property": "surface energy and band edges", "of": {"face": "(1 0 1)", "terminations": ["Cu, with S at 0.62 Å beneath it as cut", "S, with In at 0.76 Å beneath it as cut"]}, "method": {"name": "r²SCAN on a slab, with HSE06 for the band edges that are marked so", "program": "dft", "known_error": "In our tests on ten faces, ionisation energies were on average 0.4 eV off in HSE06 and 0.8 in r²SCAN, and up to 1.1 and 1.7 too low (MgO), and seven faces' affinities 0.3 and 0.4 eV off on average, and up to 0.9 and 1.2; the surface energy is untested."}, "notes": ["The cut breaks 8.7 Cu–S (2.31 Å) and 2.9 In–S (2.49 Å) bonds per nm², for the two new faces together.", "The slab's two sides differ, so its energy and stress are their means, and any pair of numbers is in the order of the terminations.", "The slab is bare and stoichiometric. A learned potential (PET-OMat) chose its cut and starting positions, from which r²SCAN relaxed it, with its middle held. A reconstruction may have been missed.", "The remaining notes are on the crystal's structure and ground state.", "r²SCAN puts Cu's and Ag's filled d levels too high, so such a compound's gap is typically 0.6 to 1.1 eV too narrow, and can close."], "caution": "Some of these results are doubtful; see the notes after them.", "structure": {"cell": {"a": 5.522, "c": 11.131}, "sites": [["Cu", "4a", 0, 0, 0], ["In", "4b", 0, 0, 0.5], ["S", "8d", 0.2217, 0.25, 0.125]], "relaxed_in": "r²SCAN", "starting_structure": "a measured one from the Crystallography Open Database", "slab": {"atoms": 40, "thickness_A": 24.7, "surface_cell": {"a": 5.52, "b": 6.8, "gamma": 114.0}}}, "values": {"mean_surface_energy_J_per_m2": 0.53, "ionisation_energy_eV": [5.25, 5.3], "electron_affinity_eV": [4.89, 4.95], "ionisation_energy_hse06_eV": [5.88, 5.89], "electron_affinity_hse06_eV": [4.69, 4.7], "mean_tensile_surface_stress_averaged_over_directions_N_per_m": -0.1, "outer_atoms_move_out_from_slab_middle_A": [{"Cu": -0.89}, {"S": -0.02}]}, "measured": ["Measured on CuInS2 (chalcopyrite, I-42d): electron affinity 4.04 eV.", "Measured on CuInS2 (I-42d): ionisation energy 5.05 eV."], "ground_state": {"method": "r²SCAN", "program": "dft", "energy_above_hull_meV_per_atom": 0, "magnetic_order": "none"}, "notes_on_the_results": {"notes": ["Relaxing moves Cu atoms by up to 1.0 Å, so the values are of a face that has rearranged, and may no longer end as it was cut."]}, "run_times": {"this_property": ["The learned potential PET-OMat, first guess at the structure, which DFT may not use (8 atoms): 9 s on 4 vCPUs (AMD EPYC).", "The learned potential PET-OMat, screening and relaxations of candidate slabs, 3 runs (at most 128 atoms): from 40 s (1 face) to 4.7 min (13 faces) on 16 vCPUs, summing to 6.8 min.", "r²SCAN relaxation in a fixed cell, 6 runs (cell with vacuum): from 25 s (24 atoms, 16 k-points, 5 steps) to 1.8 min (64 atoms, 9 k-points, 6 steps) on 16 vCPUs, summing to 5.1 min.", "r²SCAN single point, 15 runs: from 17 s (16 atoms, 126 k-points) to 4.3 min (64 atoms, 49 k-points, cell with vacuum) on 16 vCPUs, summing to 16 min.", "r²SCAN single point, 5 runs: from 17 s (8 atoms, 225 k-points) to 33 s (16 atoms, 112 k-points) on 4 vCPUs (AMD EPYC), summing to 2.1 min.", "r²SCAN single point with band energies, 3 runs (cell with vacuum): from 56 s (40 atoms, 25 k-points, bands at 20 k-points) to 3.0 min (64 atoms, 16 k-points, bands at 20 k-points) on 16 vCPUs (AMD EPYC), summing to 6.0 min.", "r²SCAN single point with band energies, 2 runs (8 atoms, bands at 1 k-point): 8 s (5×5×5 k-mesh) and 8 s (147 k-points) on 4 vCPUs (AMD EPYC).", "HSE06 single point (8 atoms, 5×5×5 k-mesh): 19 s on 16 vCPUs (AMD EPYC).", "HSE06 single point, 3 runs (9 k-points, cell with vacuum): from 3.8 min (24 atoms) to 39 min (48 atoms) on 16 vCPUs (AMD EPYC), summing to 50 min.", "Together these used 23 vCPU-hours.", "These runs were for 4 cuts of its faces together."]}}